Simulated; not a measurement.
{"formula": "BaYS2", "space_group": "R-3m", "property": "Bader charges", "method": {"name": "r²SCAN+rVV10, with Bader's analysis of the density", "program": "our DFT code", "known_error": "In our tests on over 100 crystals, our DFT code's and VASP's mean charges of an element differed by 0.01 e in the median, and by about 0.3 e at most, in perchlorates, where our DFT code's match a calculation with all the electrons."}, "notes": ["A Bader charge is not an oxidation state: in a salt it's usually smaller, and in an alloy it also counts how the atoms share the space.", "Our own script averages the atoms' charges, and gives any maximum of the density on a bond between two like atoms of a non-metal or metalloid to those atoms.", "Electrons between the atoms, as in an electride, count as an atom's unless the density has a maximum there."], "structure": {"cell": {"a": 4.085, "c": 21.265}, "sites": [["Ba", "3a", 0, 0, 0], ["Y", "3b", 0, 0, 0.5], ["S", "6c", 0, 0, 0.2369]], "relaxed_in": "r²SCAN+rVV10", "starting_structure": "a calculated one from the Alexandria database"}, "values": {"mean_charges_e": {"Ba": 1.23, "Y": 1.88, "S": -1.56}, "mean_basin_volumes_Å3": {"Ba": 26.9, "Y": 15.5, "S": 30.0}}, "ground_state": {"method": "r²SCAN+rVV10", "program": "our DFT code", "energy_above_hull_meV_per_atom": 7, "magnetic_order": "none"}, "run_times": {"this_property": ["Our DFT code, r²SCAN+rVV10 single point with Bader charges (4 atoms, 2,048 k-points): 17 s on 4 vCPUs (AMD EPYC)."]}}